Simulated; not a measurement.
{"formula": "MgS", "space_group": "F-43m", "property": "the gap and the moments in a hybrid functional", "method": {"name": "a hybrid functional, starting from the crystal as relaxed in r²SCAN", "program": "dft", "settings": {"hybrid": "PBE0"}, "run_in": "PBE0", "as_run": ["The DFT code calculated the crystal as relaxed in r²SCAN, with no atom moved, in PBE0, which has 25% exact exchange at every range, with the rest of exchange and correlation from PBE."], "in_general": "Bands and any moments are made self-consistent in the hybrid from the ground state's magnetic order, with atoms held and without spin–orbit coupling. The less a crystal screens, the more exact exchange it needs. In our tests against 125 nonmagnetic solids' measured gaps, HSE06 was mostly nearer where PBE0 gave under 5 eV, which averaged 0.5 too wide. PBE0 was nearer above. Beyond 6.5 eV both fell short. The DFT code gives the levels and the moments, and our own scripts find the band edges among them."}, "notes": ["The DFT code calculated the crystal as relaxed in r²SCAN, with no atom moved, in PBE0, which has 25% exact exchange at every range, with the rest of exchange and correlation from PBE."], "structure": {"cell": {"a": 5.663}, "sites": [["Mg", "4a", 0, 0, 0], ["S", "4c", 0.25, 0.25, 0.25]], "relaxed_in": "r²SCAN", "starting_structure": "a calculated one from the Open Quantum Materials Database"}, "values": {"band_gap_by_PBE0_in_eV": 5.21}, "notes_on_the_results": {"notes": ["Band gap (PBE0): 5.21 eV, direct, at Γ. r²SCAN's own gap is 4.14 eV, and direct."]}, "run_times": {"this_calculation": ["PBE0 single point with band energies (2 atoms, 5×5×5 k-mesh, bands at 3 k-points): 6 s on 16 vCPUs (AMD EPYC)."]}}